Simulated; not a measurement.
{"formula": "Ga2SnO4", "space_group": "Ama2", "property": "Seebeck coefficient against doping and temperature", "of": {"carriers": "electrons"}, "method": {"name": "Boltzmann equation at a constant relaxation time, on HSE06's bands with spin–orbit coupling, as our own script fitted them to its levels and r²SCAN's", "program": "The DFT code and BoltzTraP2 26.3.1", "known_error": "In our only tests with gaps over 1 eV in r²SCAN, on three oxides and TiCoSb, whose gaps reach 2.2 eV, it fell short of all 14 measured coefficients, typically by a third. Our checks add no k-points between the lines that a note describes, so a value can occasionally be off by several times what they show, above all where many bands cross near an edge, as in a supercell."}, "notes": ["Each mass is that of one parabolic band with as many electrons and the same conductivity or Seebeck coefficient.", "The values without an axis are for grains of all orientations side by side.", "While one sign of carrier conducts, the coefficient depends on how the relaxation time changes with energy, and not on its length. The second set of values has scattering in proportion to the density of states, which in doped crystals missed measurements by more, nearly always falling short, and sometimes had the wrong sign.", "The highest power factor is sought among the dopings of 10¹⁷ to 10²¹ per cm³ that give the coefficient the carriers' own sign, and leave the Fermi level within 0.5 eV of the gap.", "Doping only moves the Fermi level in the static crystal's bands, which is crude at 10²¹ per cm³. Phonon drag and polarons are left out, and whether the crystal can be so doped or so heated isn't calculated.", "The remaining notes are on the crystal's structure and ground state.", "The gap in r²SCAN is typically 20 to 30% too narrow, by our tests."], "values": {"net_doping_per_cm3": [1e+18, 1e+19, 1e+20, 1e+21], "seebeck_coefficient_microvolt_per_K": {"300 K": [-547, -355, -196, -75], "600 K": [-685, -488, -296, -126], "900 K": [-739, -541, -344, -157]}, "seebeck_coefficient_with_scattering_by_density_of_states_microvolt_per_K": {"300 K": [-430, -236, -79, -42], "600 K": [-566, -370, -188, -69], "900 K": [-647, -449, -258, -102]}, "seebeck_coefficient_by_axis_microvolt_per_K": {"a": {"300 K": [-590, -397, -228, -81], "600 K": [-710, -512, -317, -135], "900 K": [-756, -557, -360, -168]}, "b": {"300 K": [-512, -319, -159, -65], "600 K": [-651, -454, -266, -117], "900 K": [-721, -523, -329, -154]}, "c": {"300 K": [-556, -363, -204, -75], "600 K": [-688, -491, -298, -121], "900 K": [-735, -536, -339, -147]}}, "conductivity_over_relaxation_time_1e18_per_ohm_m_s": {"300 K": [0.032, 0.32, 3.0, 25], "600 K": [0.027, 0.27, 2.6, 23], "900 K": [0.023, 0.23, 2.2, 20]}, "conductivity_over_relaxation_time_by_axis_1e18_per_ohm_m_s": {"a": {"300 K": [0.025, 0.25, 2.7, 30], "600 K": [0.027, 0.27, 2.8, 27], "900 K": [0.026, 0.26, 2.6, 24]}, "b": {"300 K": [0.037, 0.36, 3.0, 17], "600 K": [0.023, 0.23, 2.1, 15], "900 K": [0.017, 0.17, 1.7, 14]}, "c": {"300 K": [0.034, 0.34, 3.3, 30], "600 K": [0.03, 0.3, 3.0, 26], "900 K": [0.026, 0.26, 2.5, 22]}}, "fermi_level_above_the_conduction_band_bottom_eV": {"300 K": [-0.08, -0.02, 0.05, 0.17], "600 K": [-0.25, -0.13, -0.01, 0.15], "900 K": [-0.45, -0.27, -0.09, 0.12]}, "conductivity_mass_in_electron_masses": {"300 K": [0.89, 0.89, 0.94, 1.1], "600 K": [1.1, 1.1, 1.1, 1.2], "900 K": [1.2, 1.2, 1.3, 1.4]}, "seebeck_mass_in_electron_masses": {"300 K": [1.5, 1.6, 2.0, 2.6], "600 K": [2.2, 2.2, 2.3, 2.4], "900 K": [2.2, 2.2, 2.2, 2.2]}, "highest_power_factor_over_relaxation_time_1e10_W_per_m_K2_s": {"300 K": 17, "600 K": 38, "900 K": 50}, "doping_at_that_power_factor_per_cm3": {"300 K": 5e+20, "600 K": 7e+20, "900 K": 8e+20}, "seebeck_coefficient_at_that_power_factor_microvolt_per_K": {"300 K": -113, "600 K": -155, "900 K": -175}, "gap_of_these_bands_eV": 4.15}, "structure": {"cell": {"a": 8.456, "b": 9.568, "c": 5.162}, "sites": [["Ga", "8c", 0.0514, 0.1704, 0], ["Sn", "4b", 0.25, 0.0469, 0.4752], ["O", "4a", 0, 0, 0.1324], ["O", "4b", 0.25, 0.1855, 0.158], ["O", "8c", 0.07, 0.1895, 0.647]], "relaxed_in": "r²SCAN", "starting_structure": "a calculated one, made by putting other elements into a structure from the Materials Project or the Crystallography Open Database and relaxing it with the learned potential PET-OMat"}, "ground_state": {"method": "r²SCAN", "program": "dft", "energy_above_hull_meV_per_atom": 69, "magnetic_order": "none"}, "notes_on_the_results": {"notes": ["The bands are r²SCAN's, corrected by a fit to HSE06's own levels at 41 k-points. Near the edges the fit misses a point that is left out of it by about 3 meV, on average.", "The bands have a gap of 4.15 eV, against a gap of 3.47 eV in r²SCAN with spin–orbit coupling.", "Within 0.3 eV of their bottom, the conduction bands have minima at Γ (one valley), at the zone-boundary point k = (0, 0.5, 0.5) (2 valleys, 0.06 eV higher), at a point near k = (0, 0.86, 0) (2 valleys, in one spin–orbit branch, 0.09 eV higher) and at the zone-boundary point k = (0, 1, 0) (one valley, in one spin–orbit branch, 0.11 eV higher). Here k is in the reciprocal axes of the conventional cell. Valleys with a barrier of under 15 meV between them count as one. Where the coupling parts the spins, a valley that is named for a point may lie beside it. Where two bands cross, the interpolation can make the crossing look like a valley.", "The sums count the calculated bands' states within 1.2 eV of the band edges, with BoltzTraP2's limit on the Fermi function's argument (fd._FD_XMAX) set to 60. For the second set, our script finds the mean squared velocity at each energy in bins of 0.005 meV, on up to eight randomly shifted k-meshes.", "BoltzTraP2 interpolated the bands from 573 k-points that symmetry leaves distinct, and misses further points near the edges by about 1 meV. The crystal's lattice planes lie up to 8.5 Å apart, so each k-point near a band edge was put on a line of 12 across the zone, at right angles to those planes. As a check, the sums were repeated with lines of half as many, and with a Fourier series that is smoother from one line to the next, each time with other random shifts. That changes the given tables of Seebeck coefficients and conductivities by 2% or less, with a coefficient's size taken as at least 86 μV/K and at most 500."]}, "run_times": {"this_property": ["r²SCAN+SOC single point with band energies, 7 runs (14 atoms, 48 k-points): from 10 s (bands at 11 k-points) to 42 s (bands at 88 k-points) on 16 vCPUs (AMD EPYC), summing to 2.6 min.", "Gaussian-process model of a hybrid's correction to the bands, 3 runs: 1 to 2 s each on 4 vCPUs (AMD EPYC), summing to 5 s.", "HSE06+SOC single point with band energies, 2 runs (14 atoms, 24 k-points, light settings): 2.8 min (bands at 12 k-points) and 3.5 min (bands at 18 k-points) on 16 vCPUs (AMD EPYC).", "r²SCAN+SOC single point with band energies, 4 runs (14 atoms, 48 k-points): from 36 s to 89 s (both of those: bands at 89 k-points) on 16 vCPUs (Intel Xeon), summing to 4.1 min.", "BoltzTraP2, band interpolation and Boltzmann transport, 3 runs (14 atoms, 8 bands): from 20 s (573 irreducible k-points) to 27 s (348 irreducible k-points) on 4 vCPUs (AMD EPYC), summing to 73 s.", "BoltzTraP2, band interpolation and search for valleys (14 atoms, 8 bands, 224 irreducible k-points): 4 s on 4 vCPUs (AMD EPYC).", "Together these used 3.5 vCPU-hours."]}}